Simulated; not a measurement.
{"formula": "CrMnRuSi", "space_group": "F-43m", "property": "Mössbauer parameters", "of": {"nucleus": "99Ru"}, "method": {"name": "r²SCAN", "program": "dft", "known_error": "In our tests its isomer shifts missed 11 measured ones by 0.06 mm/s on average, of a range of 1.9."}, "notes": ["The parameters are for atoms at rest. Velocities are for the γ ray of 89.4 keV.", "The hyperfine field rests on the calculated magnetic order, leaves out its orbital and dipolar parts, which can be as large, and isn't given as a value. In our tests on two oxides, with parallel spins, it was 0.9 and 2.9 times the measured one.", "The isomer shift is against Ru metal, from the density at the nucleus by a straight line that is fitted to the measured shifts of 11 sites. Four of those are complex ions, which we calculated in salts of our own choice.", "The remaining notes are on the crystal's structure and ground state.", "r²SCAN can give a metal moments that are too large, or that the real one lacks, and can choose the wrong order."], "values": {"sites": {"Ru": {"isomer_shift_mm_per_s": -0.29, "quadrupole_coupling_mm_per_s": 0, "contact_hyperfine_field_T": null}}}, "structure": {"cell": {"a": 5.893}, "sites": [["Cr", "4a", 0, 0, 0], ["Mn", "4c", 0.25, 0.25, 0.25], ["Ru", "4b", 0.5, 0.5, 0.5], ["Si", "4d", 0.75, 0.75, 0.75]], "relaxed_in": "r²SCAN", "starting_structure": "a calculated one from the Open Quantum Materials Database"}, "ground_state": {"method": "r²SCAN", "program": "dft", "energy_above_hull_meV_per_atom": 0, "magnetic_order": "ferrimagnetic"}, "notes_on_the_results": {"notes": ["At Ru the calculation gives a contact hyperfine field of +4.7 T, counted as positive along the crystal's net spin moment.", "By Löwdin's projections, Ru's d orbitals hold 7.57 electrons. These counts move charge from anions to cations, so they compare only between sites with like neighbours, and to about 0.03 electron."]}, "run_times": {"this_property": ["r²SCAN single point with electric field gradients (4 atoms, 27×27×27 k-mesh, spin-polarised): 51 s on 16 vCPUs (AMD EPYC).", "r²SCAN single point with electric field gradients (4 atoms, 20×20×20 k-mesh, spin-polarised): 72 s on 4 vCPUs (AMD EPYC).", "r²SCAN single point (4 atoms, 16×16×16 k-mesh, spin-polarised): 46 s on 4 vCPUs (AMD EPYC).", "Together these used 21 vCPU-minutes."]}}